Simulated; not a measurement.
{"formula": "Ba2Sr2Sb3", "space_group": "C2/m", "property": "orbital make-up of the electronic states", "method": {"name": "r²SCAN+rVV10, with Löwdin's projections of the states", "program": "our DFT code", "known_error": "In our tests on 61 crystals, our DFT code and VASP agreed within 0.05 eV on a centre and 1 point on a share nine times in ten, but another choice of orbitals often changes a share by 10 to 60% of itself, and typically moves a centre by 0.1 eV, or by 0.3 for an early metal's d and 0.7 for a metal's p."}, "notes": ["Our DFT code projects the states on free atoms' orbitals, made orthogonal by Löwdin's method, and our own script averages over energy, so counts and shares are approximate.", "A shell's centre is the mean energy of the middle 80% of its filled states, over all its element's atoms, and its marks are the means around their 10% and 90% points. Its count includes its share of the bonds, so a formally empty shell has one too.", "Energies are from the valence-band top, and states are counted down to −17 eV. A shell may have gaps between its marks, so its centre is a mean and needn't be a level. Weight in a distant band can pull a mark far out, and the centre too.", "The shares of the highest filled and the lowest empty state are means over any states that are degenerate with them. Those within 0.3 eV can differ, since a flatter band nearby can outweigh that state.", "The rest of the states lies in shells that aren't named, such as most elements' outer s, or in no orbital, as between the atoms. Most metals' empty p shells aren't projected on, so their neighbours' counts and shares take in part of that weight.", "The empty d shells of Ba and Sr are projected on for the shares, and not for the counts.", "The d shells of Ba and Sr are wide enough to take in part of the neighbours' states, so their weight in the filled states can be too high.", "These states are calculated without spin–orbit coupling, which would split Ba 5p and Sb 5p.", "The remaining notes are on the crystal's structure and ground state.", "Without spin–orbit coupling, a narrow gap in r²SCAN+rVV10 of a compound of Sb, Te, Hg or Tl can be too wide as well as too narrow."], "values": {"filled_shells": {"Ba 5p": {"electrons_per_atom": 6.0, "centre_eV": -13.53, "lower_mark_eV": -13.7, "upper_mark_eV": -13.4}, "Sb 5s": {"electrons_per_atom": 1.8, "centre_eV": -7.94, "lower_mark_eV": -9.2, "upper_mark_eV": -7.1}, "Sb 5p": {"electrons_per_atom": 4.8, "centre_eV": -1.1, "lower_mark_eV": -2.2, "upper_mark_eV": -0.3}}, "shares_within_0.3_eV_of_the_valence_band_top_percent": {"Sb 5p": 71, "Ba 5d": 16, "Sr 4d": 9, "Sb 5s": 1, "the rest": 4}, "shares_within_0.3_eV_of_the_conduction_band_bottom_percent": {"Ba 5d": 41, "Sr 4d": 26, "Sb 5p": 20, "Sb 5s": 5, "the rest": 8}, "shares_of_the_highest_filled_state_percent": {"Sb 5p": 75, "Ba 5d": 16, "Sr 4d": 7, "the rest": 3}, "shares_of_the_lowest_empty_state_percent": {"Ba 5d": 43, "Sr 4d": 25, "Sb 5p": 19, "Sb 5s": 6, "the rest": 7}}, "structure": {"cell": {"a": 18.053, "b": 5.35, "c": 14.341, "beta": 124.97}, "sites": [["Ba", "4i", 0.062, 0, 0.2962], ["Ba", "4i", 0.15, 0, 0.0379], ["Sr", "4i", 0.2472, 0, 0.647], ["Sr", "4i", 0.4172, 0, 0.3307], ["Sb", "4i", 0.1779, 0, 0.8166], ["Sb", "4i", 0.3564, 0, 0.5095], ["Sb", "4i", 0.4693, 0, 0.8831]], "relaxed_in": "r²SCAN+rVV10", "starting_structure": "a calculated one from the Open Quantum Materials Database"}, "ground_state": {"method": "r²SCAN+rVV10", "program": "our DFT code", "energy_above_hull_meV_per_atom": 66, "magnetic_order": "none"}, "notes_on_the_results": {"notes": ["The highest energy at which Ba 5p holds most of the states is −13.32 eV, and the next band begins 3.95 eV above that."]}, "run_times": {"this_property": ["Our DFT code, r²SCAN+rVV10 single point with density of states, 2 runs (14 atoms, 6×6×6 k-mesh, 11×11×11 k-mesh for the density of states): 3.5 to 3.7 min each on 16 vCPUs (AMD EPYC).", "Of these, the runs added for the analysis of the shells (methods run: r²SCAN+rVV10) used 60 vCPU-minutes.", "Of these, the runs added for the analysis of the band edges (methods run: r²SCAN+rVV10) used 57 vCPU-minutes.", "A calculation may also rest on runs that weren't added for it."]}}